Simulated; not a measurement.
{"series": "On amorphous Al₂O₃ with 7.2 F per nm², a reagent hands one CH₃ to one Al atom, and leaves with one of the surface's halogen atoms", "what_changes": "the reagent", "about": "These values are gathered from the members' own records, and the series may have further members that aren't given here. A pair of members is compared in the methods that have both. The methods disagree on it if two put it in opposite orders, each by more than any stated margin, and it's otherwise too close to tell if one is within that margin. Signs are counted likewise. A percentage is null where the mean size is within the margin. Agreement between methods doesn't show that they're right.", "quantities": [{"quantity": "the barrier from the lowest earlier minimum on the surface to the saddle, in eV", "methods_and_checks": ["A model of a step in thermal atomic layer etching. Materials and reagents are varied systematically, so this pair needn't be a known or workable etch. A star marks what is bound to the surface. Each gas is the one written molecule, though some would condense or form dimers, as those of Al and Ga do strongly. Plane-wave PAW DFT on slabs in the DFT code, with no zero-point terms. A learned potential proposed the structures, r²SCAN+rVV10 converged them, and any other method is a single point on those. This sort missed our check against the temperatures at which chlorosilanes begin to exchange Cl for F on fluoride powders, which tests only an order. Over 14 cases, the path's highest point over the free reagent in r²SCAN+rVV10 put 16 of 22 like pairs (73%) in the measured order, where the mark was 75% and chance gives 50%. No other reagent or sort of surface was tested. Si(CH₃)₄, which doesn't react, lay above SiCl₄ on 5 of the 5 fluorides that have both values, where the mark was 5 of 6. No single step's measured barrier was found. RPBE has no dispersion term, so can put a state that dispersion binds, as it does a large adsorbed molecule, far too high. The methods' agreement is therefore also counted without it. A search with twice the effort and another seed led DFT to a highest saddle or a product over 0.1 eV lower in 8 of 28 repeated cases (by up to 1.19 eV), and to another sort of outcome in 3. On bare oxides alone, it found a lower one in 4 of 7. "], "members": [{"member": "Al(CH₃)₃", "note": "No reliable value was found."}, {"member": "AlCl(CH₃)₂", "note": "F* + AlCl(CH₃)₂ → CH₃* + AlFCl(CH₃). Al goes to a terminal F of the same Al atom. The Al–F bond is already made at the path's start, and its forming may have a barrier. The path starts after a move of one of the surface's F, whose barrier is unknown. In r²SCAN+rVV10 this path's own products lie 0.9 eV above the saddle. No path was converged up to one of its minima, so a higher saddle may lie there. It's on the prepared surface, which can rebuild to a lower form. Its own record lists a doubt.", "r²SCAN+rVV10": 1.02, "HSE06-D3(BJ)": 1.08, "rev-vdW-DF2": 0.94, "RPBE": 0.93, "ωB97M-V": 1.0}, {"member": "B(CH₃)₃", "note": "F* + B(CH₃)₃ → CH₃* + BF(CH₃)₂. B goes to a terminal F of the same Al atom. In r²SCAN+rVV10 this path's own products lie 0.1 eV above the saddle. It's on the prepared surface, which can rebuild to a lower form. Its own record lists a doubt.", "r²SCAN+rVV10": 0.63, "HSE06-D3(BJ)": 0.66, "rev-vdW-DF2": 0.63, "RPBE": 0.62, "ωB97M-V": 0.68}, {"member": "Ga(CH₃)₃", "note": "No reliable value was found."}, {"member": "In(CH₃)₃", "note": "No reliable value was found."}, {"member": "Si(CH₃)₄", "note": "F* + Si(CH₃)₄ → CH₃* + SiF(CH₃)₃. Si goes to a bridging F that isn't bonded to that Al atom. No path was converged up to one of its minima, so a higher saddle may lie there. It's on the prepared surface, which can rebuild to a lower form. Its own record lists a doubt.", "r²SCAN+rVV10": 1.44, "HSE06-D3(BJ)": 1.44, "rev-vdW-DF2": 1.31, "RPBE": 1.32, "ωB97M-V": 1.44}, {"member": "Zn(CH₃)₂", "note": "F* + Zn(CH₃)₂ → CH₃* + ZnF(CH₃). Zn goes to a terminal F of the same Al atom. In r²SCAN+rVV10 this path's own products lie 0.9 eV above the saddle. It's on the prepared surface, which can rebuild to a lower form. Its own record lists a doubt.", "r²SCAN+rVV10": 0.45, "HSE06-D3(BJ)": 0.51, "rev-vdW-DF2": 0.54, "RPBE": 0.48, "ωB97M-V": 0.53}], "agreement": {"margin": 0.03, "all methods but RPBE": {"on_each_member's_sign": {"agree": 4, "disagree": 0}, "on_each_pair's_order": {"agree": 6, "disagree": 0}}, "all methods": {"on_each_member's_sign": {"agree": 4, "disagree": 0}, "on_each_pair's_order": {"agree": 6, "disagree": 0}}, "HSE06-D3(BJ) against r²SCAN+rVV10": {"on_each_member's_sign": {"agree": 4, "disagree": 0}, "on_each_pair's_order": {"agree": 6, "disagree": 0}, "mean_difference": 0.0375, "mean_absolute_difference_as_percent_of_the_mean_size": 4.2, "mean_absolute_difference_in_changes_between_members_as_percent_of_their_mean_size": 6.3}, "rev-vdW-DF2 against r²SCAN+rVV10": {"on_each_member's_sign": {"agree": 4, "disagree": 0}, "on_each_pair's_order": {"agree": 6, "disagree": 0}, "mean_difference": -0.03, "mean_absolute_difference_as_percent_of_the_mean_size": 8.5, "mean_absolute_difference_in_changes_between_members_as_percent_of_their_mean_size": 22.0}, "ωB97M-V against r²SCAN+rVV10": {"on_each_member's_sign": {"agree": 4, "disagree": 0}, "on_each_pair's_order": {"agree": 6, "disagree": 0}, "mean_difference": 0.0275, "mean_absolute_difference_as_percent_of_the_mean_size": 4.2, "mean_absolute_difference_in_changes_between_members_as_percent_of_their_mean_size": 10.4}, "RPBE against r²SCAN+rVV10": {"on_each_member's_sign": {"agree": 4, "disagree": 0}, "on_each_pair's_order": {"agree": 6, "disagree": 0}, "mean_difference": -0.0475, "mean_absolute_difference_as_percent_of_the_mean_size": 7.1, "mean_absolute_difference_in_changes_between_members_as_percent_of_their_mean_size": 15.8}}}, {"quantity": "the largest rise on the whole way from the reactants to the products, any desorption included, in eV", "methods_and_checks": ["A model of a step in thermal atomic layer etching. Materials and reagents are varied systematically, so this pair needn't be a known or workable etch. A star marks what is bound to the surface. Each gas is the one written molecule, though some would condense or form dimers, as those of Al and Ga do strongly. Plane-wave PAW DFT on slabs in the DFT code, with no zero-point terms. A learned potential proposed the structures, r²SCAN+rVV10 converged them, and any other method is a single point on those. This sort missed our check against the temperatures at which chlorosilanes begin to exchange Cl for F on fluoride powders, which tests only an order. Over 14 cases, the path's highest point over the free reagent in r²SCAN+rVV10 put 16 of 22 like pairs (73%) in the measured order, where the mark was 75% and chance gives 50%. No other reagent or sort of surface was tested. Si(CH₃)₄, which doesn't react, lay above SiCl₄ on 5 of the 5 fluorides that have both values, where the mark was 5 of 6. No single step's measured barrier was found. RPBE has no dispersion term, so can put a state that dispersion binds, as it does a large adsorbed molecule, far too high. The methods' agreement is therefore also counted without it. A search with twice the effort and another seed led DFT to a highest saddle or a product over 0.1 eV lower in 8 of 28 repeated cases (by up to 1.19 eV), and to another sort of outcome in 3. On bare oxides alone, it found a lower one in 4 of 7. "], "members": [{"member": "Al(CH₃)₃", "note": "F* + Al(CH₃)₃ → CH₃* + AlF(CH₃)₂. Al goes to a terminal F of the same Al atom. Another pose relaxed to a reacted state, so there may be an easier way. The Al–F bond is already made at the path's start, and its forming may have a barrier. In r²SCAN+rVV10 this path's own products lie 0.7 eV above the saddle. It's on the prepared surface, which can rebuild to a lower form. In r²SCAN+rVV10 it is the leaving molecule's desorption (with any later settling of the surface), after the exchange, from the most strongly bound state that a separate search found, into which no path was calculated. Along the path alone it's 1.12 eV. Its own record lists a doubt.", "r²SCAN+rVV10": 2.05, "HSE06-D3(BJ)": 1.95, "rev-vdW-DF2": 1.64, "RPBE": 0.32, "ωB97M-V": 2.04}, {"member": "AlCl(CH₃)₂", "note": "F* + AlCl(CH₃)₂ → CH₃* + AlFCl(CH₃). Al goes to a terminal F of the same Al atom. The Al–F bond is already made at the path's start, and its forming may have a barrier. The path starts after a move of one of the surface's F, whose barrier is unknown. In r²SCAN+rVV10 this path's own products lie 0.9 eV above the saddle. No path was converged up to one of its minima, so a higher saddle may lie there. It's on the prepared surface, which can rebuild to a lower form. Its own record lists a doubt.", "r²SCAN+rVV10": 1.88, "HSE06-D3(BJ)": 1.89, "rev-vdW-DF2": 1.56, "RPBE": 0.93, "ωB97M-V": 1.82}, {"member": "B(CH₃)₃", "note": "F* + B(CH₃)₃ → CH₃* + BF(CH₃)₂. B goes to a terminal F of the same Al atom. In r²SCAN+rVV10 this path's own products lie 0.1 eV above the saddle. It's on the prepared surface, which can rebuild to a lower form. In r²SCAN+rVV10 it is the leaving molecule's desorption (with any later settling of the surface), after the exchange, from the most strongly bound state that a separate search found, into which no path was calculated. Along the path alone it's 0.75 eV. Its own record lists a doubt.", "r²SCAN+rVV10": 0.9, "HSE06-D3(BJ)": 0.83, "rev-vdW-DF2": 0.73, "RPBE": 0.92, "ωB97M-V": 0.9}, {"member": "Ga(CH₃)₃", "note": "No reliable value was found."}, {"member": "In(CH₃)₃", "note": "F* + In(CH₃)₃ → CH₃* + InF(CH₃)₂. In goes to a terminal F that isn't bonded to that Al atom. The In–F bond is already made at the path's start, and its forming may have a barrier. The barrier counts from a state in which one of the gas's ligands is also bonded to another metal atom than the reacting one, and so includes its release from there. In r²SCAN+rVV10 this path's own products lie 0.9 eV above the saddle. In r²SCAN+rVV10 another proposed path, which wasn't followed, has a saddle 0.3 eV lower. It's on the prepared surface, which can rebuild to a lower form. In r²SCAN+rVV10 it is the leaving molecule's desorption (with any later settling of the surface), after the exchange, from the most strongly bound state that a separate search found, into which no path was calculated. Along the path alone it's 1.56 eV. Its own record lists a doubt.", "r²SCAN+rVV10": 2.3, "HSE06-D3(BJ)": 2.27, "rev-vdW-DF2": 2.07, "RPBE": 1.37, "ωB97M-V": 2.23}, {"member": "Si(CH₃)₄", "note": "F* + Si(CH₃)₄ → CH₃* + SiF(CH₃)₃. Si goes to a bridging F that isn't bonded to that Al atom. No path was converged up to one of its minima, so a higher saddle may lie there. It's on the prepared surface, which can rebuild to a lower form. Its own record lists a doubt.", "r²SCAN+rVV10": 1.44, "HSE06-D3(BJ)": 1.44, "rev-vdW-DF2": 1.31, "RPBE": 1.77, "ωB97M-V": 1.44}, {"member": "Zn(CH₃)₂", "note": "F* + Zn(CH₃)₂ → CH₃* + ZnF(CH₃). Zn goes to a terminal F of the same Al atom. In r²SCAN+rVV10 this path's own products lie 0.9 eV above the saddle. It's on the prepared surface, which can rebuild to a lower form. In r²SCAN+rVV10 it is the leaving molecule's desorption (with any later settling of the surface), after the exchange, from the most strongly bound state that a separate search found, into which no path was calculated. Along the path alone it's 1.78 eV. Its own record lists a doubt.", "r²SCAN+rVV10": 1.93, "HSE06-D3(BJ)": 1.87, "rev-vdW-DF2": 1.56, "RPBE": 0.88, "ωB97M-V": 1.88}], "agreement": {"margin": 0.03, "all methods but RPBE": {"on_each_member's_sign": {"agree": 6, "disagree": 0}, "on_each_pair's_order": {"agree": 14, "disagree": 0, "too_close_to_tell": 1}}, "all methods": {"on_each_member's_sign": {"agree": 6, "disagree": 0}, "on_each_pair's_order": {"agree": 5, "disagree": 9, "too_close_to_tell": 1}}, "HSE06-D3(BJ) against r²SCAN+rVV10": {"on_each_member's_sign": {"agree": 6, "disagree": 0}, "on_each_pair's_order": {"agree": 14, "disagree": 0, "too_close_to_tell": 1}, "mean_difference": -0.0417, "mean_absolute_difference_as_percent_of_the_mean_size": 2.6, "mean_absolute_difference_in_changes_between_members_as_percent_of_their_mean_size": 8.9}, "rev-vdW-DF2 against r²SCAN+rVV10": {"on_each_member's_sign": {"agree": 6, "disagree": 0}, "on_each_pair's_order": {"agree": 14, "disagree": 0, "too_close_to_tell": 1}, "mean_difference": -0.272, "mean_absolute_difference_as_percent_of_the_mean_size": 15.5, "mean_absolute_difference_in_changes_between_members_as_percent_of_their_mean_size": 23.5}, "ωB97M-V against r²SCAN+rVV10": {"on_each_member's_sign": {"agree": 6, "disagree": 0}, "on_each_pair's_order": {"agree": 15, "disagree": 0}, "mean_difference": -0.0317, "mean_absolute_difference_as_percent_of_the_mean_size": 1.8, "mean_absolute_difference_in_changes_between_members_as_percent_of_their_mean_size": 6.4}, "RPBE against r²SCAN+rVV10": {"on_each_member's_sign": {"agree": 6, "disagree": 0}, "on_each_pair's_order": {"agree": 5, "disagree": 9, "too_close_to_tell": 1}, "mean_difference": -0.718, "mean_absolute_difference_as_percent_of_the_mean_size": 47.7, "mean_absolute_difference_in_changes_between_members_as_percent_of_their_mean_size": 152.4}}}, {"quantity": "the saddle's energy from the gas, in eV", "methods_and_checks": ["A model of a step in thermal atomic layer etching. Materials and reagents are varied systematically, so this pair needn't be a known or workable etch. A star marks what is bound to the surface. Each gas is the one written molecule, though some would condense or form dimers, as those of Al and Ga do strongly. Plane-wave PAW DFT on slabs in the DFT code, with no zero-point terms. A learned potential proposed the structures, r²SCAN+rVV10 converged them, and any other method is a single point on those. This sort missed our check against the temperatures at which chlorosilanes begin to exchange Cl for F on fluoride powders, which tests only an order. Over 14 cases, the path's highest point over the free reagent in r²SCAN+rVV10 put 16 of 22 like pairs (73%) in the measured order, where the mark was 75% and chance gives 50%. No other reagent or sort of surface was tested. Si(CH₃)₄, which doesn't react, lay above SiCl₄ on 5 of the 5 fluorides that have both values, where the mark was 5 of 6. No single step's measured barrier was found. RPBE has no dispersion term, so can put a state that dispersion binds, as it does a large adsorbed molecule, far too high. The methods' agreement is therefore also counted without it. A search with twice the effort and another seed led DFT to a highest saddle or a product over 0.1 eV lower in 8 of 28 repeated cases (by up to 1.19 eV), and to another sort of outcome in 3. On bare oxides alone, it found a lower one in 4 of 7. "], "members": [{"member": "Al(CH₃)₃", "note": "No reliable value was found."}, {"member": "AlCl(CH₃)₂", "note": "F* + AlCl(CH₃)₂ → CH₃* + AlFCl(CH₃). Al goes to a terminal F of the same Al atom. The Al–F bond is already made at the path's start, and its forming may have a barrier. The path starts after a move of one of the surface's F, whose barrier is unknown. In r²SCAN+rVV10 this path's own products lie 0.9 eV above the saddle. No path was converged up to one of its minima, so a higher saddle may lie there. It's on the prepared surface, which can rebuild to a lower form. Its own record lists a doubt.", "r²SCAN+rVV10": -0.96, "HSE06-D3(BJ)": -0.95, "rev-vdW-DF2": -0.77, "RPBE": 0.03, "ωB97M-V": -0.95}, {"member": "B(CH₃)₃", "note": "F* + B(CH₃)₃ → CH₃* + BF(CH₃)₂. B goes to a terminal F of the same Al atom. In r²SCAN+rVV10 this path's own products lie 0.1 eV above the saddle. It's on the prepared surface, which can rebuild to a lower form. Its own record lists a doubt.", "r²SCAN+rVV10": 0.15, "HSE06-D3(BJ)": 0.17, "rev-vdW-DF2": 0.26, "RPBE": 0.92, "ωB97M-V": 0.18}, {"member": "Ga(CH₃)₃", "note": "F* + Ga(CH₃)₃ → CH₃* + GaF(CH₃)₂. Ga goes to a terminal F of the same Al atom. The Ga–F bond is already made at the path's start, and its forming may have a barrier. In r²SCAN+rVV10 this path's own products lie 1.1 eV above the saddle. It's on the prepared surface, which can rebuild to a lower form. Its own record lists a doubt. Its saddle is very loose, or another motion's.", "r²SCAN+rVV10": -0.56, "HSE06-D3(BJ)": -0.54, "rev-vdW-DF2": -0.36, "RPBE": 0.46, "ωB97M-V": -0.53}, {"member": "In(CH₃)₃", "note": "No reliable value was found."}, {"member": "Si(CH₃)₄", "note": "F* + Si(CH₃)₄ → CH₃* + SiF(CH₃)₃. Si goes to a bridging F that isn't bonded to that Al atom. No path was converged up to one of its minima, so a higher saddle may lie there. It's on the prepared surface, which can rebuild to a lower form. Its own record lists a doubt.", "r²SCAN+rVV10": 0.92, "HSE06-D3(BJ)": 0.88, "rev-vdW-DF2": 0.9, "RPBE": 1.77, "ωB97M-V": 0.89}, {"member": "Zn(CH₃)₂", "note": "F* + Zn(CH₃)₂ → CH₃* + ZnF(CH₃). Zn goes to a terminal F of the same Al atom. In r²SCAN+rVV10 this path's own products lie 0.9 eV above the saddle. It's on the prepared surface, which can rebuild to a lower form. Its own record lists a doubt.", "r²SCAN+rVV10": -0.18, "HSE06-D3(BJ)": -0.12, "rev-vdW-DF2": 0.1, "RPBE": 0.71, "ωB97M-V": -0.1}], "agreement": {"margin": 0.03, "all methods but RPBE": {"on_each_member's_sign": {"agree": 4, "disagree": 1}, "on_each_pair's_order": {"agree": 10, "disagree": 0}}, "all methods": {"on_each_member's_sign": {"agree": 2, "disagree": 2, "too_close_to_tell": 1}, "on_each_pair's_order": {"agree": 10, "disagree": 0}}, "HSE06-D3(BJ) against r²SCAN+rVV10": {"on_each_member's_sign": {"agree": 5, "disagree": 0}, "on_each_pair's_order": {"agree": 10, "disagree": 0}, "mean_difference": 0.014, "mean_absolute_difference_as_percent_of_the_mean_size": 5.4, "mean_absolute_difference_in_changes_between_members_as_percent_of_their_mean_size": 4.7}, "rev-vdW-DF2 against r²SCAN+rVV10": {"on_each_member's_sign": {"agree": 4, "disagree": 1}, "on_each_pair's_order": {"agree": 10, "disagree": 0}, "mean_difference": 0.152, "mean_absolute_difference_as_percent_of_the_mean_size": 28.9, "mean_absolute_difference_in_changes_between_members_as_percent_of_their_mean_size": 15.4}, "ωB97M-V against r²SCAN+rVV10": {"on_each_member's_sign": {"agree": 5, "disagree": 0}, "on_each_pair's_order": {"agree": 10, "disagree": 0}, "mean_difference": 0.024, "mean_absolute_difference_as_percent_of_the_mean_size": 6.5, "mean_absolute_difference_in_changes_between_members_as_percent_of_their_mean_size": 5.4}, "RPBE against r²SCAN+rVV10": {"on_each_member's_sign": {"agree": 2, "disagree": 2, "too_close_to_tell": 1}, "on_each_pair's_order": {"agree": 10, "disagree": 0}, "mean_difference": 0.904, "mean_absolute_difference_as_percent_of_the_mean_size": 163.2, "mean_absolute_difference_in_changes_between_members_as_percent_of_their_mean_size": 14.3}}}, {"quantity": "the adsorption energy, in eV", "methods_and_checks": ["A model of a step in thermal atomic layer etching. Materials and reagents are varied systematically, so this pair needn't be a known or workable etch. A star marks what is bound to the surface. Each gas is the one written molecule, though some would condense or form dimers, as those of Al and Ga do strongly. Plane-wave PAW DFT on slabs in the DFT code, with no zero-point terms. A learned potential proposed the structures, r²SCAN+rVV10 converged them, and any other method is a single point on those. This sort missed our check against the temperatures at which chlorosilanes begin to exchange Cl for F on fluoride powders, which tests only an order. Over 14 cases, the path's highest point over the free reagent in r²SCAN+rVV10 put 16 of 22 like pairs (73%) in the measured order, where the mark was 75% and chance gives 50%. No other reagent or sort of surface was tested. Si(CH₃)₄, which doesn't react, lay above SiCl₄ on 5 of the 5 fluorides that have both values, where the mark was 5 of 6. No single step's measured barrier was found. RPBE has no dispersion term, so can put a state that dispersion binds, as it does a large adsorbed molecule, far too high. The methods' agreement is therefore also counted without it. A search with twice the effort and another seed led DFT to a highest saddle or a product over 0.1 eV lower in 8 of 28 repeated cases (by up to 1.19 eV), and to another sort of outcome in 3. On bare oxides alone, it found a lower one in 4 of 7. "], "members": [{"member": "Al(CH₃)₃", "note": "F* + Al(CH₃)₃ → CH₃* + AlF(CH₃)₂. The gas is bound as an adduct, by its Al to the surface's F. A ligand has all but passed to the surface. It's on the prepared surface, which can rebuild to a lower form. Its own record lists a doubt.", "r²SCAN+rVV10": -1.59, "HSE06-D3(BJ)": -1.65, "rev-vdW-DF2": -1.46, "RPBE": -0.84, "ωB97M-V": -1.54}, {"member": "AlCl(CH₃)₂", "note": "F* + AlCl(CH₃)₂ → CH₃* + AlFCl(CH₃). The gas is bound as an adduct, by its Al to the surface's F. It's on the prepared surface, which can rebuild to a lower form. Its own record lists a doubt.", "r²SCAN+rVV10": -1.98, "HSE06-D3(BJ)": -2.03, "rev-vdW-DF2": -1.71, "RPBE": -0.9, "ωB97M-V": -1.95}, {"member": "B(CH₃)₃", "note": "F* + B(CH₃)₃ → CH₃* + BF(CH₃)₂. It's on the prepared surface, which can rebuild to a lower form. Its own record lists a doubt.", "r²SCAN+rVV10": -0.48, "HSE06-D3(BJ)": -0.49, "rev-vdW-DF2": -0.37, "RPBE": 0.29, "ωB97M-V": -0.5}, {"member": "Ga(CH₃)₃", "note": "No reliable value was found."}, {"member": "In(CH₃)₃", "note": "No reliable value was found."}, {"member": "Si(CH₃)₄", "note": "F* + Si(CH₃)₄ → CH₃* + SiF(CH₃)₃. It's on the prepared surface, which can rebuild to a lower form. Its own record lists a doubt.", "r²SCAN+rVV10": -0.52, "HSE06-D3(BJ)": -0.56, "rev-vdW-DF2": -0.4, "RPBE": 0.45, "ωB97M-V": -0.55}, {"member": "Zn(CH₃)₂", "note": "F* + Zn(CH₃)₂ → CH₃* + ZnF(CH₃). It's on the prepared surface, which can rebuild to a lower form. Its own record lists a doubt.", "r²SCAN+rVV10": -0.63, "HSE06-D3(BJ)": -0.63, "rev-vdW-DF2": -0.44, "RPBE": 0.23, "ωB97M-V": -0.63}], "agreement": {"margin": 0.03, "all methods but RPBE": {"on_each_member's_sign": {"agree": 5, "disagree": 0}, "on_each_pair's_order": {"agree": 9, "disagree": 0, "too_close_to_tell": 1}}, "all methods": {"on_each_member's_sign": {"agree": 2, "disagree": 3}, "on_each_pair's_order": {"agree": 9, "disagree": 1}}, "HSE06-D3(BJ) against r²SCAN+rVV10": {"on_each_member's_sign": {"agree": 5, "disagree": 0}, "on_each_pair's_order": {"agree": 10, "disagree": 0}, "mean_difference": -0.032, "mean_absolute_difference_as_percent_of_the_mean_size": 3.1, "mean_absolute_difference_in_changes_between_members_as_percent_of_their_mean_size": 3.9}, "rev-vdW-DF2 against r²SCAN+rVV10": {"on_each_member's_sign": {"agree": 5, "disagree": 0}, "on_each_pair's_order": {"agree": 9, "disagree": 0, "too_close_to_tell": 1}, "mean_difference": 0.164, "mean_absolute_difference_as_percent_of_the_mean_size": 15.8, "mean_absolute_difference_in_changes_between_members_as_percent_of_their_mean_size": 9.6}, "ωB97M-V against r²SCAN+rVV10": {"on_each_member's_sign": {"agree": 5, "disagree": 0}, "on_each_pair's_order": {"agree": 10, "disagree": 0}, "mean_difference": 0.006, "mean_absolute_difference_as_percent_of_the_mean_size": 2.5, "mean_absolute_difference_in_changes_between_members_as_percent_of_their_mean_size": 5.2}, "RPBE against r²SCAN+rVV10": {"on_each_member's_sign": {"agree": 2, "disagree": 3}, "on_each_pair's_order": {"agree": 9, "disagree": 1}, "mean_difference": 0.886, "mean_absolute_difference_as_percent_of_the_mean_size": 85.2, "mean_absolute_difference_in_changes_between_members_as_percent_of_their_mean_size": 21.1}}}, {"quantity": "the reaction energy, in eV", "methods_and_checks": ["A model of a step in thermal atomic layer etching. Materials and reagents are varied systematically, so this pair needn't be a known or workable etch. A star marks what is bound to the surface. Each gas is the one written molecule, though some would condense or form dimers, as those of Al and Ga do strongly. Plane-wave PAW DFT on slabs in the DFT code, with no zero-point terms. A learned potential proposed the structures, r²SCAN+rVV10 converged them, and any other method is a single point on those. This sort missed our check against the temperatures at which chlorosilanes begin to exchange Cl for F on fluoride powders, which tests only an order. Over 14 cases, the path's highest point over the free reagent in r²SCAN+rVV10 put 16 of 22 like pairs (73%) in the measured order, where the mark was 75% and chance gives 50%. No other reagent or sort of surface was tested. Si(CH₃)₄, which doesn't react, lay above SiCl₄ on 5 of the 5 fluorides that have both values, where the mark was 5 of 6. No single step's measured barrier was found. RPBE has no dispersion term, so can put a state that dispersion binds, as it does a large adsorbed molecule, far too high. The methods' agreement is therefore also counted without it. A search with twice the effort and another seed led DFT to a highest saddle or a product over 0.1 eV lower in 8 of 28 repeated cases (by up to 1.19 eV), and to another sort of outcome in 3. On bare oxides alone, it found a lower one in 4 of 7. "], "members": [{"member": "Al(CH₃)₃", "note": "F* + Al(CH₃)₃ → CH₃* + AlF(CH₃)₂. It's on the prepared surface, which can rebuild to a lower form. The surface after is in the lowest form that was found with the ligand on that atom, and not the path's own. In that form the metal atom has moved by 2.9 Å, and the value includes that. Its own record lists a doubt.", "r²SCAN+rVV10": -0.35, "rev-vdW-DF2": -0.55, "RPBE": -0.69, "HSE06-D3(BJ)": -0.33, "ωB97M-V": -0.49}, {"member": "AlCl(CH₃)₂", "note": "F* + AlCl(CH₃)₂ → CH₃* + AlFCl(CH₃). It's on the prepared surface, which can rebuild to a lower form. The surface after is in the lowest form that was found with the ligand on that atom, and not the path's own. In that form the metal atom has moved by 2.9 Å, and the value includes that. Its own record lists a doubt.", "r²SCAN+rVV10": -0.19, "rev-vdW-DF2": -0.38, "RPBE": -0.52, "HSE06-D3(BJ)": -0.17, "ωB97M-V": -0.33}, {"member": "B(CH₃)₃", "note": "F* + B(CH₃)₃ → CH₃* + BF(CH₃)₂. It's on the prepared surface, which can rebuild to a lower form. The surface after is in the lowest form that was found with the ligand on that atom, and not the path's own. In that form the metal atom has moved by 2.9 Å, and the value includes that. Its own record lists a doubt.", "r²SCAN+rVV10": 0.18, "rev-vdW-DF2": -0.02, "RPBE": -0.2, "HSE06-D3(BJ)": 0.16, "ωB97M-V": 0.02}, {"member": "Ga(CH₃)₃", "note": "F* + Ga(CH₃)₃ → CH₃* + GaF(CH₃)₂. It's on the prepared surface, which can rebuild to a lower form. The surface after is in the lowest form that was found with the ligand on that atom, and not the path's own. In that form the metal atom has moved by 2.9 Å, and the value includes that. Its own record lists a doubt.", "r²SCAN+rVV10": 0.41, "rev-vdW-DF2": 0.19, "RPBE": 0.02, "HSE06-D3(BJ)": 0.43, "ωB97M-V": 0.3}, {"member": "In(CH₃)₃", "note": "F* + In(CH₃)₃ → CH₃* + InF(CH₃)₂. It's on the prepared surface, which can rebuild to a lower form. The surface after is in the lowest form that was found with the ligand on that atom, and not the path's own. In that form the metal atom has moved by 2.9 Å, and the value includes that. Its own record lists a doubt.", "r²SCAN+rVV10": 0.45, "rev-vdW-DF2": 0.22, "RPBE": 0.04, "HSE06-D3(BJ)": 0.5, "ωB97M-V": 0.38}, {"member": "Si(CH₃)₄", "note": "F* + Si(CH₃)₄ → CH₃* + SiF(CH₃)₃. It's on the prepared surface, which can rebuild to a lower form. The surface after is in the lowest form that was found with the ligand on that atom, and not the path's own. In that form the metal atom has moved by 2.9 Å, and the value includes that. Its own record lists a doubt.", "r²SCAN+rVV10": 0.12, "rev-vdW-DF2": -0.04, "RPBE": -0.2, "HSE06-D3(BJ)": 0.15, "ωB97M-V": -0.01}, {"member": "Zn(CH₃)₂", "note": "F* + Zn(CH₃)₂ → CH₃* + ZnF(CH₃). It's on the prepared surface, which can rebuild to a lower form. The surface after is in the lowest form that was found with the ligand on that atom, and not the path's own. In that form the metal atom has moved by 2.9 Å, and the value includes that. Its own record lists a doubt.", "r²SCAN+rVV10": 0.65, "rev-vdW-DF2": 0.42, "RPBE": 0.25, "HSE06-D3(BJ)": 0.63, "ωB97M-V": 0.52}], "agreement": {"margin": 0.03, "all methods but RPBE": {"on_each_member's_sign": {"agree": 5, "disagree": 1, "too_close_to_tell": 1}, "on_each_pair's_order": {"agree": 19, "disagree": 0, "too_close_to_tell": 2}}, "all methods": {"on_each_member's_sign": {"agree": 4, "disagree": 2, "too_close_to_tell": 1}, "on_each_pair's_order": {"agree": 19, "disagree": 0, "too_close_to_tell": 2}}, "rev-vdW-DF2 against r²SCAN+rVV10": {"on_each_member's_sign": {"agree": 5, "disagree": 1, "too_close_to_tell": 1}, "on_each_pair's_order": {"agree": 19, "disagree": 0, "too_close_to_tell": 2}, "mean_difference": -0.204, "mean_absolute_difference_as_percent_of_the_mean_size": 60.9, "mean_absolute_difference_in_changes_between_members_as_percent_of_their_mean_size": 6.8}, "HSE06-D3(BJ) against r²SCAN+rVV10": {"on_each_member's_sign": {"agree": 7, "disagree": 0}, "on_each_pair's_order": {"agree": 20, "disagree": 0, "too_close_to_tell": 1}, "mean_difference": 0.0143, "mean_absolute_difference_as_percent_of_the_mean_size": 7.7, "mean_absolute_difference_in_changes_between_members_as_percent_of_their_mean_size": 6.8}, "ωB97M-V against r²SCAN+rVV10": {"on_each_member's_sign": {"agree": 5, "disagree": 0, "too_close_to_tell": 2}, "on_each_pair's_order": {"agree": 20, "disagree": 0, "too_close_to_tell": 1}, "mean_difference": -0.126, "mean_absolute_difference_as_percent_of_the_mean_size": 37.4, "mean_absolute_difference_in_changes_between_members_as_percent_of_their_mean_size": 7.4}, "RPBE against r²SCAN+rVV10": {"on_each_member's_sign": {"agree": 4, "disagree": 2, "too_close_to_tell": 1}, "on_each_pair's_order": {"agree": 19, "disagree": 0, "too_close_to_tell": 2}, "mean_difference": -0.367, "mean_absolute_difference_as_percent_of_the_mean_size": 109.4, "mean_absolute_difference_in_changes_between_members_as_percent_of_their_mean_size": 10.1}}}]}